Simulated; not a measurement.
{"formula": "YB6", "space_group": "Pm-3m", "property": "sound speeds, the Debye temperature, and rough estimates of the thermal conductivity", "method": {"name": "Christoffel's equation for sound, starting from the crystal as relaxed in revPBE+D3", "program": "dft", "run_in": "revPBE+D3", "by_quantity": ["Debye temperature, longitudinal speed of sound, transverse speed of sound: revPBE+D3, from the elastic constants"], "in_general": "The elastic constants, from strained cells in the ground state's own method, give the speeds and the Debye temperature. Cahill's model gives the conductivity of a glass, and Slack's formula a rough one for the crystal, with no scattering calculated and the anharmonicity guessed from Poisson's ratio. In our test on 51 measured crystals, with r²SCAN's elastic constants, Slack's was typically off by a factor of 2.6, either way. The ground state's own program gives the stresses. Our own scripts fit the elastic constants to them, and apply the published formulas."}, "values": {"longitudinal_sound_speed_of_a_polycrystal_in_km/s": 8.67, "shear_sound_speed_of_a_polycrystal_in_km/s": 4.6, "Debye_mean_of_the_sound_speeds_in_km/s": 4.61, "highest_sound_speed_in_any_direction_in_km/s": 11.22, "lowest_sound_speed_in_any_direction_in_km/s": 2.97, "acoustic_impedance_of_a_polycrystal_in_MRayl": 33.1, "Debye_temperature_from_the_elastic_constants_in_K": 646, "least_lattice_thermal_conductivity_at_300_K_by_Cahill's_model_in_W/(m_K)": 1.55, "lattice_thermal_conductivity_at_300_K_by_Slack's_formula_in_W/(m_K)": null}, "structure": {"cell": {"a": 4.059}, "sites": [["Y", "1a", 0, 0, 0], ["B", "6f", 0.1983, 0.5, 0.5]], "relaxed_in": "revPBE+D3", "starting_structure": "a calculated one from the Materials Project"}, "notes_on_the_results": {"notes": ["Sound, from the elastic constants by the DFT code's revPBE+D3: in a polycrystal 8.67 km/s lengthwise and 4.60 in shear, from a bulk modulus of 179 GPa, a shear modulus of 80.9 GPa and a density of 3.82 g/cm³. Its acoustic impedance is 33.1 MRayl.", "The three waves' speeds in km/s are 11.22, 2.97 and 2.97 along a. Over all directions they range from 2.97 to 11.22.", "Debye temperature: 646 K, from a mean speed of 4.61 km/s, which is over the single crystal's directions and weights the slowest waves most.", "Cahill's model gives 1.55 W/(m K) at 300 K for the conductivity that its lattice would have as a glass, which is roughly the least that it could have.", "In revPBE+D3 it is a metal, whose electrons carry and scatter heat, so Slack's estimate is left out."]}, "run_times": {"this_calculation": ["revPBE+D3 relaxation in a fixed cell for the elastic constants, 2 runs (7 atoms, 17×17×17 k-mesh, 5 steps): 10 to 11 s each on 16 vCPUs (AMD EPYC)."]}}